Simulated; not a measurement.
{"formula": "WP", "space_group": "Pnma", "property": "optical response and colour of a metal", "method": {"name": "r²SCAN", "program": "dft", "known_error": "In our tests on 21 metals, its reflectance near 633 nm missed the measured one by 4 percentage points in the median, but by 19 to 28 in copper, TiN and AuAl₂, and in an earlier test by 38 in VN."}, "notes": ["The spectrum is that of independent particles, without local fields or spin–orbit coupling. The free electrons' damping isn't calculated, but taken as 0.1 eV. The transitions between bands are smeared by 0.1 eV, and their lifetimes, which would smooth peaks and dips, are left out.", "A reflectance is a flat surface's at normal incidence, and the colour is that of its mirror reflection in daylight. They and ε are means over polarisations. The film is free-standing and has that mean ε, and the sunlight is AM1.5G. The sphere is far smaller than the wavelength, and a value for a range is a mean over photon energy.", "The lowest plasmon is taken as the first energy at which ε₁ rises through zero with an ε₂ under 2, or under 5 if that zero is sharp. The strongest peak of energy loss can lie far higher. Over 8 eV ε₁ often grazes zero, so the plasmon can be many eV wide, and another zero could have counted. Its energy hasn't been tested against measurement.", "The remaining notes are on the crystal's structure and ground state.", "A real form can lie above another if it is made at high pressure or temperature. DFT can also misrank two forms, as r²SCAN puts rutile above anatase, and hcp Co above bcc."], "structure": {"cell": {"a": 5.738, "b": 3.265, "c": 6.208}, "sites": [["W", "4c", 0.0137, 0.25, 0.1875], ["P", "4c", 0.1851, 0.25, 0.5673]], "relaxed_in": "r²SCAN", "starting_structure": "a calculated one from the Materials Project"}, "values": {"unscreened_plasma_energy_of_free_electrons_eV": 3.65, "least_unscreened_plasma_energy_over_polarisations_eV": 2.77, "polarisation_of_plasmon_and_onset": "along a", "lowest_plasmon_eV": 23.79, "interband_onset_eV": null, "reflectance_percent": {"450 nm": 48, "550 nm": 53, "633 nm": 55, "650 nm": 55}, "permittivity_at_633_nm": {"ε1": 7.2, "ε2": 26}, "interband_ε2": {"0.5 eV": 39, "0.75 eV": 35, "1 eV": 36, "1.25 eV": 31, "1.5 eV": 26, "2 eV": 26, "3 eV": 16, "5 eV": 13}, "colour_CIELAB": {"L*": 78, "a*": 1, "b*": 4, "C*": 5}, "sunlight_absorbed_by_an_opaque_piece_percent": 45, "daylight_through_a_10_nm_film_percent": 20, "width_of_hyperbolic_range_eV": 0.0, "absorption_of_a_small_sphere_in_water_um2_per_um3": {"400 to 700 nm": 11, "700 to 1350 nm": 4.3}, "mean_interband_ε2_from_800_to_2500_nm": 33}, "ground_state": {"method": "r²SCAN", "program": "dft", "energy_above_hull_meV_per_atom": 34, "magnetic_order": "none"}, "notes_on_the_results": {"notes": ["The free electrons' plasma energy is 3.65 eV (4.2 along a, 3.9 along b and 2.8 along c). The plasmon is given for light polarised along a, where the crystal conducts best. That polarisation's ε₁ first rises through zero at 0.83 eV, but with an ε₂ of 44 that is too damped to count as a plasmon. The lowest zero that is sharp, or has little loss, is the plasmon at 23.79 eV.", "Up to 8 eV, the mean ε₂ of the transitions between bands has a local peak of 39 at 0.5 eV. For light polarised along a, the ε₂ of the transitions between bands is already over 1 at 0.3 eV, the lowest energy that is looked at, so no onset is given. A clear window, in which it stays under 1 just above the plasmon, is looked for only where the plasmon lies under 5 eV.", "At 633 nm, depending on the polarisation, it reflects 57% along a, 55% along b and 52% along c, a contrast of 4 points by the unrounded values.", "The absorption of a small sphere of it in water has no strong, clear peak between 0.5 and 5 eV, but rises to 33 μm² per μm³ by 5 eV. The sphere's plasmon needs ε₁ near −3.5 and a small ε₂.", "From 6.28 eV to 7.38 eV, ε₁ is negative for one polarisation and positive for another, and that is the widest of several such stretches. But to count as hyperbolic it has to be larger in size than ε₂ in both, and no such range is 0.05 eV wide. Within that stretch it comes nearest at 6.84 eV, where ε is −0.61 + 13i along a, −1.1 + 12i along b and 2.1 + 12i along c.", "The remaining notes are on the crystal's structure and ground state.", "The crystal lies 34 meV per atom above another structure of this formula, one built by analogy with a form of MoP, in space group P-6m2."]}, "run_times": {"this_property": ["r²SCAN single point with independent-particle optics (8 atoms, 500 k-points, 57 empty bands): 5.6 min on 4 vCPUs (AMD EPYC)."]}}